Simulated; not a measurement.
{"formula": "HfTeO5", "space_group": "C2/c", "property": "shifts of the vibrations at Γ with pressure", "method": {"name": "harmonic modes at Γ, from force constants by perturbation theory in r²SCAN, in cells with 2% less and more volume, with the shape and atoms relaxed", "program": "The DFT code, with our own scripts for the modes and their slopes", "known_error": "In our tests on 14 insulators without moments, half of 62 measured slopes, all under 10 cm⁻¹ per GPa, were met within 0.4, and nine in ten within 1.1."}, "notes": ["A Grüneisen parameter is −d ln ν/d ln V, and a slope is that times the frequency over the bulk modulus, both at zero pressure and 0 K.", "In our tests, two codes' Grüneisen parameters differed by up to 0.15 for lines above 170 cm⁻¹, and mostly by up to 0.4 for those from 90 to 150, and none under 90 was compared. For a line near 90 cm⁻¹ that pressure softens fast, they were −5.9 and −4.4.", "Polar modes are taken at their transverse frequencies.", "The cell's angles change too, so the axes' changes needn't add up to the volume's.", "The values leave out spin–orbit coupling.", "The remaining notes are on the crystal's structure and ground state.", "The gap in r²SCAN is typically 20 to 30% too narrow, by our tests."], "values": {"highest_mode_slope_cm-1_per_GPa": 7.1, "highest_mode_gruneisen_parameter": 1.66, "least_gruneisen_parameter_of_modes_from_50_cm-1": -9.7, "modes": [{"frequency_cm-1": 95, "symmetry": "Bg", "allowed_in": "Raman", "gruneisen_parameter": -9.7, "slope_cm-1_per_GPa": -4.4, "kinetic_energy_and_motion": "O 99%"}, {"frequency_cm-1": 113, "symmetry": "Bg", "allowed_in": "Raman", "gruneisen_parameter": -6.9, "slope_cm-1_per_GPa": -3.7, "kinetic_energy_and_motion": "O 91%"}, {"frequency_cm-1": 121, "symmetry": "Bu", "allowed_in": "infrared", "gruneisen_parameter": 2.4, "slope_cm-1_per_GPa": 1.4, "kinetic_energy_and_motion": "Hf 52%, Te 34%"}, {"frequency_cm-1": 134, "symmetry": "Ag", "allowed_in": "Raman", "gruneisen_parameter": 2.9, "slope_cm-1_per_GPa": 1.8, "kinetic_energy_and_motion": "Hf 94%"}, {"frequency_cm-1": 160, "symmetry": "Ag", "allowed_in": "Raman", "gruneisen_parameter": -2.0, "slope_cm-1_per_GPa": -1.6, "kinetic_energy_and_motion": "O 96%"}, {"frequency_cm-1": 164, "symmetry": "Bg", "allowed_in": "Raman", "gruneisen_parameter": 2.2, "slope_cm-1_per_GPa": 1.7, "kinetic_energy_and_motion": "Hf 88%"}, {"frequency_cm-1": 168, "symmetry": "Bu", "allowed_in": "infrared", "gruneisen_parameter": 0.6, "slope_cm-1_per_GPa": 0.5, "kinetic_energy_and_motion": "O 50%, Te 50%"}, {"frequency_cm-1": 191, "symmetry": "Au", "allowed_in": "infrared", "gruneisen_parameter": -0.27, "slope_cm-1_per_GPa": -0.2, "kinetic_energy_and_motion": "O 71%, Te 24%"}, {"frequency_cm-1": 196, "symmetry": "Bg", "allowed_in": "Raman", "gruneisen_parameter": 1.33, "slope_cm-1_per_GPa": 1.2, "kinetic_energy_and_motion": "Hf 98%"}, {"frequency_cm-1": 220, "symmetry": "Au", "allowed_in": "infrared", "gruneisen_parameter": 1.14, "slope_cm-1_per_GPa": 1.2, "kinetic_energy_and_motion": "O 53%, Hf 37%"}, {"frequency_cm-1": 242, "symmetry": "Bu", "allowed_in": "infrared", "gruneisen_parameter": 0.8, "slope_cm-1_per_GPa": 0.9, "kinetic_energy_and_motion": "O 49%, Hf 39%"}, {"frequency_cm-1": 252, "symmetry": "Bu", "allowed_in": "infrared", "gruneisen_parameter": -0.04, "slope_cm-1_per_GPa": 0.0, "kinetic_energy_and_motion": "O 77%, Te 22%"}, {"frequency_cm-1": 255, "symmetry": "Au", "allowed_in": "infrared", "gruneisen_parameter": 0.61, "slope_cm-1_per_GPa": 0.8, "kinetic_energy_and_motion": "Te 69%, O 31%"}, {"frequency_cm-1": 285, "symmetry": "Bu", "allowed_in": "infrared", "gruneisen_parameter": 0.03, "slope_cm-1_per_GPa": 0.0, "kinetic_energy_and_motion": "O 86%"}, {"frequency_cm-1": 286, "symmetry": "Ag", "allowed_in": "Raman", "gruneisen_parameter": -0.09, "slope_cm-1_per_GPa": -0.1, "kinetic_energy_and_motion": "O 100%"}, {"frequency_cm-1": 313, "symmetry": "Au", "allowed_in": "infrared", "gruneisen_parameter": 1.23, "slope_cm-1_per_GPa": 1.8, "kinetic_energy_and_motion": "Te 62%, O 33%"}, {"frequency_cm-1": 321, "symmetry": "Au", "allowed_in": "infrared", "gruneisen_parameter": 0.97, "slope_cm-1_per_GPa": 1.5, "kinetic_energy_and_motion": "O 71%, Te 26%"}, {"frequency_cm-1": 342, "symmetry": "Bu", "allowed_in": "infrared", "gruneisen_parameter": 1.19, "slope_cm-1_per_GPa": 1.9, "kinetic_energy_and_motion": "O 94%"}, {"frequency_cm-1": 352, "symmetry": "Ag", "allowed_in": "Raman", "gruneisen_parameter": 2.17, "slope_cm-1_per_GPa": 3.7, "kinetic_energy_and_motion": "O 98%"}, {"frequency_cm-1": 355, "symmetry": "Bu", "allowed_in": "infrared", "gruneisen_parameter": 0.99, "slope_cm-1_per_GPa": 1.7, "kinetic_energy_and_motion": "O 66%, Te 33%"}, {"frequency_cm-1": 358, "symmetry": "Bg", "allowed_in": "Raman", "gruneisen_parameter": 1.92, "slope_cm-1_per_GPa": 3.3, "kinetic_energy_and_motion": "O 97%"}, {"frequency_cm-1": 363, "symmetry": "Au", "allowed_in": "infrared", "gruneisen_parameter": 0.47, "slope_cm-1_per_GPa": 0.8, "kinetic_energy_and_motion": "O 68%, Te 31%"}, {"frequency_cm-1": 365, "symmetry": "Bu", "allowed_in": "infrared", "gruneisen_parameter": 0.48, "slope_cm-1_per_GPa": 0.8, "kinetic_energy_and_motion": "Te 50%, O 41%"}, {"frequency_cm-1": 394, "symmetry": "Ag", "allowed_in": "Raman", "gruneisen_parameter": 0.45, "slope_cm-1_per_GPa": 0.8, "kinetic_energy_and_motion": "O 100%"}, {"frequency_cm-1": 395, "symmetry": "Bg", "allowed_in": "Raman", "gruneisen_parameter": 0.54, "slope_cm-1_per_GPa": 1.0, "kinetic_energy_and_motion": "O 99%"}, {"frequency_cm-1": 439, "symmetry": "Bg", "allowed_in": "Raman", "gruneisen_parameter": 0.56, "slope_cm-1_per_GPa": 1.2, "kinetic_energy_and_motion": "O 100%"}, {"frequency_cm-1": 453, "symmetry": "Au", "allowed_in": "infrared", "gruneisen_parameter": 1.15, "slope_cm-1_per_GPa": 2.5, "kinetic_energy_and_motion": "O 93%"}, {"frequency_cm-1": 498, "symmetry": "Au", "allowed_in": "infrared", "gruneisen_parameter": 1.61, "slope_cm-1_per_GPa": 3.8, "kinetic_energy_and_motion": "O 70%, Te 29%"}, {"frequency_cm-1": 505, "symmetry": "Ag", "allowed_in": "Raman", "gruneisen_parameter": 1.51, "slope_cm-1_per_GPa": 3.6, "kinetic_energy_and_motion": "O 100%"}, {"frequency_cm-1": 654, "symmetry": "Bu", "allowed_in": "infrared", "gruneisen_parameter": 2.03, "slope_cm-1_per_GPa": 6.3, "kinetic_energy_and_motion": "O 92%; stretches Te–O"}, {"frequency_cm-1": 691, "symmetry": "Bg", "allowed_in": "Raman", "gruneisen_parameter": 1.9, "slope_cm-1_per_GPa": 6.3, "kinetic_energy_and_motion": "O 100%; stretches Te–O"}, {"frequency_cm-1": 698, "symmetry": "Bg", "allowed_in": "Raman", "gruneisen_parameter": 2.1, "slope_cm-1_per_GPa": 7.0, "kinetic_energy_and_motion": "O 100%; stretches Te–O"}, {"frequency_cm-1": 700, "symmetry": "Au", "allowed_in": "infrared", "gruneisen_parameter": 1.82, "slope_cm-1_per_GPa": 6.1, "kinetic_energy_and_motion": "O 95%; stretches Te–O"}, {"frequency_cm-1": 705, "symmetry": "Ag", "allowed_in": "Raman", "gruneisen_parameter": 1.81, "slope_cm-1_per_GPa": 6.1, "kinetic_energy_and_motion": "O 100%; stretches Te–O"}, {"frequency_cm-1": 769, "symmetry": "Bu", "allowed_in": "infrared", "gruneisen_parameter": 1.96, "slope_cm-1_per_GPa": 7.2, "kinetic_energy_and_motion": "O 94%; stretches Te–O"}, {"frequency_cm-1": 797, "symmetry": "Bu", "allowed_in": "infrared", "gruneisen_parameter": 2.06, "slope_cm-1_per_GPa": 7.9, "kinetic_energy_and_motion": "O 97%; stretches Te–O"}, {"frequency_cm-1": 881, "symmetry": "Au", "allowed_in": "infrared", "gruneisen_parameter": 1.54, "slope_cm-1_per_GPa": 6.5, "kinetic_energy_and_motion": "O 94%; stretches Te–O"}, {"frequency_cm-1": 892, "symmetry": "Ag", "allowed_in": "Raman", "gruneisen_parameter": 1.43, "slope_cm-1_per_GPa": 6.1, "kinetic_energy_and_motion": "O 100%; stretches Te–O"}, {"frequency_cm-1": 894, "symmetry": "Bg", "allowed_in": "Raman", "gruneisen_parameter": 1.66, "slope_cm-1_per_GPa": 7.1, "kinetic_energy_and_motion": "O 99%; stretches Te–O"}], "bulk_modulus_GPa": 209, "percent_change_of_axes_for_1_percent_of_volume": {"a": 0.3, "b": 0.33, "c": 0.4}}, "structure": {"cell": {"a": 8.514, "b": 6.193, "c": 7.339, "beta": 115.41}, "sites": [["Hf", "4e", 0, 0.4636, 0.25], ["Te", "4a", 0, 0, 0], ["O", "4e", 0, 0.1047, 0.25], ["O", "8f", 0.0122, 0.3045, 0.966], ["O", "8f", 0.2409, 0.023, 0.6256]], "relaxed_in": "r²SCAN", "starting_structure": "a calculated one from the Alexandria database"}, "ground_state": {"method": "r²SCAN", "program": "dft", "energy_above_hull_meV_per_atom": 0, "magnetic_order": "none"}, "notes_on_the_results": {"notes": ["A separate calculation of its harmonic spectrum, by frozen waves, found no imaginary mode at its own wavevectors."]}, "run_times": {"this_property": ["r²SCAN relaxation in a fixed cell, 7 runs (14 atoms, 245 k-points): from 11 s (1 step) to 20 s (4 steps) on 16 vCPUs (AMD EPYC), summing to 2.0 min.", "r²SCAN DFPT Γ-point phonons with their ground state, 3 runs (14 atoms, 98 k-points): 38 to 47 s each on 16 vCPUs (Intel Xeon), summing to 2.1 min.", "Together these used 65 vCPU-minutes."]}}